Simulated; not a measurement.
{"formula": "Cu2Sb", "space_group": "P4/nmm", "property": "plasma frequency and Fermi velocity", "method": {"name": "r²SCAN", "program": "The DFT code and BoltzTraP2 26.3.1", "known_error": "In our tests on 28 metals, its plasma frequencies missed the measured ones by 13% in the median and were mostly too high, most of all in the magnets Fe and FeSn, at 1.7 and 2.6 times the measured."}, "notes": ["BoltzTraP2 interpolated the bands from 196 irreducible k-points. The sums over the Fermi surface are at 300 K, without spin–orbit coupling. The plasma frequency is Drude's, unscreened. All electrons are taken to have one mean free path λ, which isn't calculated. Correlations that make electrons heavier are left out."], "values": {"plasma_frequency_eV": 6.45, "rms_fermi_velocity_1e5_m_per_s": 9.73, "resistivity_times_mean_free_path_1e-16_ohm_m2": 11.9, "lowest_plasma_frequency_eV": 5.63, "highest_plasma_frequency_eV": 6.83, "resistivity_times_mean_free_path_along_best_axis_1e-16_ohm_m2": 10.8, "resistivity_times_mean_free_path_along_worst_axis_1e-16_ohm_m2": 14.6}, "structure": {"origin_choice": 2, "cell": {"a": 3.999, "c": 6.057}, "sites": [["Cu", "2a", 0.75, 0.25, 0], ["Cu", "2c", 0.25, 0.25, 0.2654], ["Sb", "2c", 0.25, 0.25, 0.7016]], "relaxed_in": "r²SCAN", "starting_structure": "a measured one from the Crystallography Open Database"}, "ground_state": {"method": "r²SCAN", "program": "dft", "energy_above_hull_meV_per_atom": 31, "magnetic_order": "none"}, "notes_on_the_results": {"notes": ["The plasma frequency is 6.83 eV in the ab plane and 5.63 along c, with a root mean square of 6.45.", "The resistivity times λ is 10.8 × 10⁻¹⁶ Ω m² in the ab plane and 14.6 along c, with a harmonic mean of 11.9."]}, "run_times": {"this_property": ["r²SCAN single point with band energies, 3 runs (6 atoms, 490 k-points): from 13 s (bands at 84 k-points) to 20 s (bands at 320 k-points) on 4 vCPUs (AMD EPYC), summing to 52 s.", "BoltzTraP2, band interpolation and Boltzmann transport, 2 runs (6 atoms, 6 bands): 12 s (84 irreducible k-points) and 13 s (196 irreducible k-points) on 4 vCPUs (AMD EPYC).", "Together these used 5.1 vCPU-minutes."]}}